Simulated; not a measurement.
{"formula": "Zn3Sn2O7", "space_group": "Cmc2_1", "property": "refractive index and optical absorption", "method": {"name": "r²SCAN by independent particles, moved to HSE06's gap, without excitons, local fields, phonons or spin–orbit coupling", "program": "dft", "known_error": "In our tests on 54 crystals with direct gaps over 1.2 eV, it missed the refractive index measured below the gap by 3% on average, while Abbe numbers were about a quarter too high, and absorption near the edge was often only half the measured."}, "notes": ["The onsets share the error of HSE06's gap. In our tests on 31 oxides and halides of Zn, Cd, Ga, In, Ge, Sn or Sb, HSE06's gap was nearly always narrower than the measured one, by 0.55 eV on average.", "The remaining notes are on the crystal's structure and ground state.", "The gap of an oxide of Zn, Cd, In or tetravalent Sn in r²SCAN is often half the real one."], "values": {"refractive_index_at_long_wavelengths": 2.0, "electronic_permittivity": 3.99, "refractive_index_at_589_nm": 2.05, "refractive_index_at_589_nm_by_polarisation": {"along a": 2.05, "along b": 2.04, "along c": 2.06}, "birefringence_at_long_wavelengths": 0.014, "birefringence_at_589_nm": 0.016, "abbe_number": 24, "onset_of_direct_absorption_at_1_per_μm_eV": 3.35, "onset_above_band_gap_eV": 0.35, "onset_of_direct_absorption_at_10_per_μm_eV": 4.24, "direct_absorption_at_589_nm_per_μm": 0, "efficiency_of_an_ideal_solar_cell_0.5_μm_thick_by_direct_absorption_percent": 1.9}, "structure": {"cell": {"a": 18.785, "b": 5.327, "c": 5.312}, "sites": [["Zn", "4a", 0, 0.2465, 0], ["Zn", "8b", 0.2045, 0.2764, 0.0667], ["Sn", "8b", 0.1038, 0.2473, 0.5294], ["O", "4a", 0, 0.1204, 0.6242], ["O", "8b", 0.0745, 0.4185, 0.2014], ["O", "8b", 0.1358, 0.0826, 0.8558], ["O", "8b", 0.2056, 0.3692, 0.4386]], "relaxed_in": "r²SCAN", "starting_structure": "a calculated one from the Alexandria database"}, "ground_state": {"method": "r²SCAN", "program": "dft", "energy_above_hull_meV_per_atom": 55, "magnetic_order": "none"}, "notes_on_the_results": {"notes": ["Every transition is moved up by 1.11 eV, which makes the least direct gap 2.99 eV, as in HSE06. That is also its band gap.", "The transition across r²SCAN's least direct gap, at Γ, is forbidden or nearly so: its Kane energy 2|p|²/m is under 0.01 eV. The first transition at that point whose mean Kane energy is 1 eV or more lies 0.31 eV higher.", "Direct absorption that is under 1 per μm, but can still matter in a thick piece, begins at the least direct gap of 2.99 eV.", "The polarisations' onsets lie close together: their spread, from where one reaches 1 per μm to where all do, is 0.08 eV.", "Up to 10 eV, the mean ε₂, smoothed, has a peak of 3.8 at 9.3 eV.", "Sunlight (AM1.5G) offers 1.9 mA/cm² above the band gap of 2.99 eV, of which a film 500 nm thick on a mirror, with no reflection at its front, absorbs 0.8. With only the radiative loss of a perfect absorber with that gap, a film's efficiency would be 1.9%."]}, "run_times": {"this_property": ["HSE06 single point with band energies (24 atoms, 36 k-points, bands at 5 k-points): 50 s on 16 vCPUs (AMD EPYC).", "r²SCAN single point with independent-particle optics, 2 runs (24 atoms, 64 k-points): 39 s (1 k-point for the optics, 33 empty bands) and 12 min (63 empty bands) on 4 vCPUs (AMD EPYC).", "Together these used 63 vCPU-minutes."]}}